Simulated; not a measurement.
{"formula": "Pt2In3", "space_group": "P-3m1", "property": "electron–phonon coupling and superconductivity", "method": {"name": "Harmonic phonons and their coupling to the electrons by linear response in r²SCAN, without spin–orbit coupling, and then the isotropic Eliashberg equations, with an assumed μ* of 0.13, the conventional value (arXiv:cond-mat/9604124), which we take at the phonons' root mean square energy", "program": "dft", "known_error": "In our tests on 39 superconductors it gave 0.3 to 5.5 times the measured transition temperature, and typically 1.3 times, on 20 its λ was typically 1.5 times the value inferred from experiment, and a few metals that hardly superconduct, or don't, got transitions of up to 12 K."}, "notes": ["The mesh of phonons stands for a supercell 11 Å wide. The electrons' smearing of 0.4 eV, with which the phonons were calculated, can hide a weak charge-density wave. For the sums over the Fermi surface, the phonons and their coupling were interpolated onto a much denser mesh.", "With an eighth of the points on the mesh for the Fermi surface, λ comes out within 1%. The full mesh's density of states is within 3% of the converged one. The phonons' own mesh wasn't refined. At q = (0.5, 0, 0) and q = (0.5, 0, 0.5) in the reciprocal axes of the cell that is given, where a distortion would double the primitive cell, the phonons are merely interpolated, so an instability there could be missed.", "Spin–orbit coupling is left out, which may matter with Pt.", "A transition temperature of zero means that none was found down to 0.1 K."], "structure": {"cell": {"a": 4.567, "c": 5.568}, "sites": [["Pt", "2d", "1/3", "2/3", 0.1622], ["In", "1a", 0, 0, 0], ["In", "2d", "1/3", "2/3", 0.6504]], "relaxed_in": "r²SCAN", "starting_structure": "a calculated one from the Materials Project"}, "values": {"electron_phonon_coupling_lambda": 0.22, "lambda_by_the_element_that_moves": {"Pt": 0.11, "In": 0.11}, "three_lowest_branches_share_of_lambda_percent": 38, "most_strongly_coupled_share_of_the_zone_that_gives_half_of_lambda_percent": 40, "superconducting_temperature_K": 0.0, "superconducting_temperature_at_other_mu_star_K": {"0.10": 0, "0.16": 0}, "superconducting_temperature_anisotropic_K": 0.0, "sommerfeld_coefficient_with_phonon_enhancement_mJ_per_K2_per_mol_of_formula_units": 2.9, "states_of_both_spins_at_fermi_level_per_eV_per_atom": 0.2, "plasma_energy_eV": 5.4, "root_mean_square_fermi_speed_1e6_m_per_s": 1.05, "coupling_weighted_logarithmic_mean_phonon_energy_meV": 9.8, "coupling_weighted_root_mean_square_phonon_energy_meV": 12, "lambda_times_mean_square_phonon_energy_meV2": 32, "phonon_energy_below_which_half_of_lambda_lies_meV": 8.9, "highest_phonon_energy_meV": 23}, "ground_state": {"method": "r²SCAN", "program": "dft", "energy_above_hull_meV_per_atom": 14, "magnetic_order": "none"}, "run_times": {"this_property": ["r²SCAN single point, 2 runs (5 atoms): 3 s (100 k-points) and 8 s (972 k-points) on 4 vCPUs.", "r²SCAN relaxation (5 atoms, 448 k-points, 3 steps): 6 s on 4 vCPUs (Intel Xeon 6975P-C).", "r²SCAN DFPT electron–phonon coupling with its ground state, Boltzmann resistivity and Eliashberg equations (5 atoms, 486 k-points, 18-point q-mesh, 9,216-point fine k- and q-mesh): 5.5 min on 60 vCPUs (Intel Xeon).", "Together these used 5.5 vCPU-hours."]}}